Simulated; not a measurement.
{"formula": "Ca4PNSe", "space_group": "Cmcm", "property": "surface energy and band edges", "of": {"face": "(0 1 0)", "termination": "Ca, with Ca at 0.12 Å and PSe at 0.44 Å beneath it as cut"}, "method": {"name": "r²SCAN on a slab, with HSE06 for the band edges that are marked so", "program": "dft", "known_error": "In our tests on ten faces, ionisation energies were on average 0.4 eV off in HSE06 and 0.8 in r²SCAN, and up to 1.1 and 1.7 too low (MgO), and seven faces' affinities 0.3 and 0.4 eV off on average, and up to 0.9 and 1.2; the surface energy is untested."}, "notes": ["The cut breaks 4.7 Ca–P (2.89 Å) and 4.7 Ca–Se (2.95 Å) bonds per nm², for the two new faces together.", "The slab is bare and stoichiometric. A learned potential (PET-OMat) chose its cut and starting positions, from which r²SCAN relaxed it, with its middle held. A reconstruction may have been missed.", "The remaining notes are on the crystal's structure and ground state.", "The gap in r²SCAN is typically 20 to 30% too narrow, by our tests."], "values": {"surface_energy_J_per_m2": 0.56, "ionisation_energy_eV": 3.21, "electron_affinity_eV": 2.06, "ionisation_energy_hse06_eV": 3.54, "electron_affinity_hse06_eV": 1.85, "gap_at_face_eV": 1.15, "tensile_surface_stress_averaged_over_directions_N_per_m": 0.9, "outer_atoms_move_out_from_slab_middle_A": {"Ca": -0.15}}, "structure": {"cell": {"a": 6.533, "b": 14.912, "c": 6.539}, "sites": [["Ca", "4c", 0, 0.0811, 0.25], ["Ca", "4c", 0, 0.4107, 0.25], ["Ca", "8d", 0.25, 0.25, 0], ["P", "4c", 0, 0.8876, 0.25], ["N", "4c", 0, 0.2516, 0.25], ["Se", "4c", 0, 0.6082, 0.25]], "relaxed_in": "r²SCAN", "starting_structure": "a calculated one from the Alexandria database", "slab": {"atoms": 42, "thickness_A": 22.4, "surface_cell": {"a": 6.53, "b": 6.54, "gamma": 90.0}}}, "ground_state": {"method": "r²SCAN", "program": "dft", "energy_above_hull_meV_per_atom": 35, "magnetic_order": "none"}, "run_times": {"this_property": ["The learned potential PET-OMat, first guess at the structure, which DFT may not use (14 atoms): 8 s on 4 vCPUs (Intel Xeon).", "The learned potential PET-OMat, screening and relaxations of candidate slabs, 4 runs: from 78 s (at most 200 atoms, 1 face) to 4.4 min (at most 128 atoms, 13 faces) on 16 vCPUs, summing to 8.9 min.", "r²SCAN relaxation in a fixed cell, 6 runs (cell with vacuum): from 13 s (28 atoms, 9 k-points, 4 steps) to 38 s (42 atoms, 12 k-points, 6 steps) on 16 vCPUs, summing to 2.2 min.", "r²SCAN single point, 7 runs: from 12 s (14 atoms, 4×4×4 k-mesh) to 35 s (28 atoms, 16 k-points, cell with vacuum) on 4 vCPUs, summing to 2.8 min.", "r²SCAN single point, 5 runs (cell with vacuum): from 16 s (28 atoms, 16 k-points) to 38 s (42 atoms, 20 k-points) on 16 vCPUs (AMD EPYC), summing to 2.1 min.", "r²SCAN single point with band energies, 3 runs (42 atoms, cell with vacuum): from 36 s (16 k-points, bands at 16 k-points) to 61 s (20 k-points, bands at 16 k-points) on 16 vCPUs, summing to 2.5 min.", "r²SCAN single point with band energies, 2 runs (14 atoms, bands at 1 k-point): 10 s (36 k-points) and 12 s (48 k-points) on 4 vCPUs (AMD EPYC).", "HSE06 single point (14 atoms, 48 k-points): 25 s on 16 vCPUs (AMD EPYC).", "HSE06 single point, 3 runs (28 atoms, cell with vacuum): from 24 s to 67 s (both of those: 4 k-points) on 16 vCPUs, summing to 2.6 min.", "Together these used 5.2 vCPU-hours.", "These runs were for 3 cuts of its faces together."]}}